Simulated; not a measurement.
{"formula": "TiTa3W4", "space_group": "Immm", "property": "optical response and colour of a metal", "method": {"name": "r²SCAN", "program": "dft", "known_error": "In our tests on 21 metals, its reflectance near 633 nm missed the measured one by 4 percentage points in the median, but by 19 to 28 in copper, TiN and AuAl₂, and in an earlier test by 38 in VN."}, "notes": ["The spectrum is that of independent particles, without local fields or spin–orbit coupling. The free electrons' damping isn't calculated, but taken as 0.1 eV. The transitions between bands are smeared by 0.1 eV, and their lifetimes, which would smooth peaks and dips, are left out.", "A reflectance is a flat surface's at normal incidence, and the colour is that of its mirror reflection in daylight. They and ε are means over polarisations. The film is free-standing and has that mean ε, and the sunlight is AM1.5G. The sphere is far smaller than the wavelength, and a value for a range is a mean over photon energy.", "The lowest plasmon is taken as the first energy at which ε₁ rises through zero with an ε₂ under 2, or under 5 if that zero is sharp. The strongest peak of energy loss can lie far higher. Over 8 eV ε₁ often grazes zero, so the plasmon can be many eV wide, and another zero could have counted. Its energy hasn't been tested against measurement."], "structure": {"cell": {"a": 4.525, "b": 4.541, "c": 12.948}, "sites": [["Ti", "2a", 0, 0, 0], ["Ta", "2c", 0.5, 0.5, 0], ["Ta", "4j", 0.5, 0, 0.3723], ["W", "4i", 0, 0, 0.2488], ["W", "4j", 0.5, 0, 0.1294]], "relaxed_in": "r²SCAN", "starting_structure": "a calculated one from the Alexandria database"}, "values": {"unscreened_plasma_energy_of_free_electrons_eV": 6.13, "least_unscreened_plasma_energy_over_polarisations_eV": 5.07, "polarisation_of_plasmon_and_onset": "along b", "lowest_plasmon_eV": 23.39, "interband_onset_eV": null, "reflectance_percent": {"450 nm": 51, "550 nm": 53, "633 nm": 55, "650 nm": 55}, "permittivity_at_633_nm": {"ε1": 0.11, "ε2": 22}, "interband_ε2": {"0.5 eV": 91, "0.75 eV": 39, "1 eV": 29, "1.25 eV": 21, "1.5 eV": 18, "2 eV": 21, "3 eV": 19, "5 eV": 19}, "colour_CIELAB": {"L*": 78, "a*": 1, "b*": 2, "C*": 2}, "sunlight_absorbed_by_an_opaque_piece_percent": 36, "daylight_through_a_10_nm_film_percent": 21, "width_of_hyperbolic_range_eV": 0.0, "absorption_of_a_small_sphere_in_water_um2_per_um3": {"400 to 700 nm": 12, "700 to 1350 nm": 5.3}, "mean_interband_ε2_from_800_to_2500_nm": 33}, "ground_state": {"method": "r²SCAN", "program": "dft", "energy_above_hull_meV_per_atom": 66, "magnetic_order": "none"}, "notes_on_the_results": {"notes": ["The free electrons' plasma energy is 6.13 eV (6.4 along a, 6.8 along b and 5.1 along c). The plasmon is given for light polarised along b, where the crystal conducts best. That polarisation's ε₁ first rises through zero at 1.94 eV, but with an ε₂ of 22 that is too damped to count as a plasmon. The lowest zero that is sharp, or has little loss, is the plasmon at 23.39 eV.", "Up to 8 eV, the mean ε₂ of the transitions between bands has a local peak of 20 at 5.2 eV. For light polarised along b, the ε₂ of the transitions between bands is already over 1 at 0.3 eV, the lowest energy that is looked at, so no onset is given. A clear window, in which it stays under 1 just above the plasmon, is looked for only where the plasmon lies under 5 eV.", "At 633 nm, by axis, ε is −1.1 + 22i along a, 0.04 + 21i along b and 1.3 + 22i along c. Depending on the polarisation, it reflects 56% along a, 55% along b and 54% along c, a contrast of 2 points.", "The absorption of a small sphere of it in water has no strong, clear peak between 0.5 and 5 eV, but rises to 25 μm² per μm³ by 5 eV. The sphere's plasmon needs ε₁ near −3.5 and a small ε₂.", "From 1.70 eV to 2.16 eV, ε₁ is negative for one polarisation and positive for another, and that is the widest of several such stretches. But to count as hyperbolic it has to be larger in size than ε₂ in both, and no such range is 0.05 eV wide. Within that stretch it comes nearest at 1.92 eV, where ε is −1.1 + 22i along a, −0.05 + 22i along b and 1.2 + 22i along c."]}, "run_times": {"this_property": ["r²SCAN single point with independent-particle optics (8 atoms, 480 k-points, 240-point k-mesh for the optics, 137 bands, k·p interpolation between the k-points): 1.9 min on 4 vCPUs (Intel Xeon)."]}}